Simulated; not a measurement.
{"formula": "ZnS", "space_group": "P6_3mc", "property": "point defect", "of": {"defect": "interstitial H"}, "method": {"name": "HSE06 supercell at one k-point, with the atoms relaxed from where r²SCAN left them after a search in PBEsol, and corrected for its size, with r²SCAN's changes of energy in a larger supercell of 192 atoms", "program": "VASP 6.6.1, with our DFT code for the band gap and the permittivities, and pydefect 0.10.1 for the correction", "known_error": "Hydrogen's levels were 0.09 eV from measured ones on average in eight semiconductors, though in wide gaps it came out deep where a shallow state is also seen; those tests had no larger supercell and no relaxation in the hybrid."}, "notes": ["Charges from +1 to −1 were calculated, in a supercell of 84 atoms whose images lie 10.1 Å apart. There, at one mean-value k-point, away from Γ, VASP relaxed 26 defect structures with PBEsol, and then, with r²SCAN, the best at each charge that the defect held. A relaxation stops, often at its first step in the second functional, once it is predicted to gain under 4 meV more in the first or 8 meV in the second, and that gain is counted. One that runs out of steps may have up to 50 meV left. The size correction (after Kumagai and Oba) uses a static permittivity of 8.4 to 8.6 by axis.", "Only its likeliest places were calculated, so a lower one may have been missed. Only the nearest neighbours are listed, so longer bonds may be left out.", "The remaining notes are on the crystal's structure and ground state.", "The gap in r²SCAN is typically 20 to 30% too narrow, by our tests."], "caution": "Some of these results are doubtful; see the notes after them.", "values": {"host_band_gap_eV": 3.39, "stable_charges": [1, -1], "transition_levels": [{"charges": "+1/-1", "above_valence_band_eV": 2.23, "below_conduction_band_eV": 1.16}]}, "structure": {"cell": {"a": 3.81, "c": 18.689}, "sites": [["Zn", "2a", 0, 0, 0], ["Zn", "2b", "1/3", "2/3", 0.1668], ["Zn", "2b", "1/3", "2/3", 0.8332], ["S", "2a", 0, 0, 0.1251], ["S", "2b", "1/3", "2/3", 0.2916], ["S", "2b", "1/3", "2/3", 0.9581]], "relaxed_in": "r²SCAN", "starting_structure": "a calculated one from the Materials Project"}, "ground_state": {"method": "r²SCAN", "program": "our DFT code", "energy_above_hull_meV_per_atom": 0, "magnetic_order": "none"}, "notes_on_the_results": {"notes": ["VASP then relaxed the perfect cell and four of the defect's structures in HSE06, on the same lattice. The perfect cell's atoms moved by up to 0.01 Å, which gained 0.00 eV, and the defect's structures were given the same moves beforehand. The valence-band top is the perfect cell's highest level, moved by r²SCAN's step from its k-point to the true top, and the gap of 3.4 eV is HSE06's by our DFT code.", "With r²SCAN, VASP also relaxed the states that are stable or nearly so in a larger supercell, of 192 atoms whose images lie 15.2 Å apart, and corrected them likewise. That changed their energies by −0.02 eV at +1, −0.09 eV at 0 and −0.03 eV at −1. HSE06 wasn't run in that cell, and its energies at those charges are given the same changes.", "As the Fermi level rises through the gap, the defect's charge goes from +1 to −1. (+1/−1) lies 2.23 eV above the valence-band top and 1.16 eV below the conduction-band bottom. It takes more than one electron at once (negative U), and there the charge 0 lies 0.42 eV higher.", "Counting from the valence-band top, the study from r²SCAN's energies, in the same gap, has (+1/−1) at 2.16 eV.", "At a charge of +1, it has 1 S at 1.35 Å, and one Zn atom has moved 0.8 Å away from it. At a charge of −1, it has 2 Zn at 1.80 Å.", "The defect's own relaxation in HSE06 gained 0.02 eV at +1, 0.02 eV at 0 and 0.02 eV at −1.", "From H₂ gas at 1000 K and 1 bar, whatever else that would form, H⁺ costs 0.38 eV with the Fermi level at the valence-band top.", "The following capture's numbers are only for information, and aren't settled, since one of its two states isn't counted as stable. At a charge of −1 the defect can capture a hole from the valence-band top, which frees 1.81 eV. The atoms then move, by 5.9 amu^½ Å in mass-weighted distance, and give 0.89 eV to phonons, so the emission peaks at 0.92 eV. Of that relaxation, 0.09 eV is the correction for the cell's size, mostly for the ions' polarisation beyond it. The motion and its forces are only those within the cell. By the forces that set off that motion, the phonons' mean energy is 23 meV, and so the Huang–Rhys factor is 38. That makes the band 0.34 eV wide at half its height in the cold, and 0.52 eV at 300 K. The two states' parabolas cross 0.24 eV up, which is the classical barrier to capture without light. Any error in HSE06's gap passes into these energies. This capture is at the level (0/−1), 1.81 eV above the valence-band top and 1.58 eV below the conduction-band bottom. That isn't among the levels above, since the state at a charge of 0 misses being stable by 0.42 eV where it comes nearest. In that state, with one unpaired electron and 58% of the atoms' spin on one H, it has 3 Zn at 2.25 to 2.32 Å and 5 S at 2.67 to 2.74 Å.", "HSE06 often makes so wide a gap too narrow, by a few tenths of an eV or, in the widest, by over 2 eV, so levels may lie further from one edge or both than is given, and one just inside the true gap may be missed.", "Another form of this crystal is 1 meV per atom lower, so this one may be unstable to a distortion that this supercell can't hold."]}, "run_times": {"this_property": ["Our DFT code, r²SCAN single point (12 atoms, 72 k-points): 22 s on 4 vCPUs (Intel Xeon).", "Our DFT code, HSE06 single point (12 atoms, 72 k-points): 31 s on 16 vCPUs (AMD EPYC).", "Our DFT code, r²SCAN single point with band energies (12 atoms, 128 k-points, bands at 4 k-points): 31 s on 4 vCPUs (Intel Xeon).", "Our DFT code, r²SCAN DFPT Γ-point phonons, permittivity and Born charges with their ground state (12 atoms, 98 k-points, further k-points of its own for the field's response): 44 s on 16 vCPUs (AMD EPYC).", "pydefect, finite-size charge corrections, 36 runs: 2 to 4 s each on 4 vCPUs, summing to 86 s.", "Its runs, timed or not, include those on the perfect crystal, and the semilocal search for the defect's structures."]}}